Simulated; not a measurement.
{"formula": "LaIrSiN", "space_group": "P4/nmm", "property": "surface energy and work function", "of": {"face": "(1 0 1)", "termination": "La, with Ir at 0.58 Å beneath it as cut"}, "method": {"name": "r²SCAN on a slab", "program": "dft", "known_error": "In our r²SCAN tests, work functions were 0.2 eV too low on average and up to 0.7 (37 faces of 16 crystals), and five elements' mean surface energies within 21% of measurement; compounds' are untested."}, "notes": ["The surface stress is rough: in our test on one face of a metal, it went from 0.8 to 1.9 N/m with the mesh and the thickness.", "The cut breaks 16.3 La–Ir (3.43 Å), 10.9 La–La (3.89 to 4.02 Å), 10.9 La–N (2.85 Å), 10.9 La–Si (3.22 Å), 5.4 Ir–Ir (2.84 Å) and 5.4 Ir–Si (2.37 Å) bonds per nm², for the two new faces together.", "The slab is bare and stoichiometric. A learned potential (PET-OMat) chose its cut and starting positions, from which r²SCAN relaxed it. A reconstruction may have been missed, and no other thickness was tried.", "The values leave out spin–orbit coupling."], "structure": {"origin_choice": 2, "cell": {"a": 4.019, "c": 8.21}, "sites": [["La", "2c", 0.25, 0.25, 0.3385], ["Ir", "2a", 0.75, 0.25, 0], ["Si", "2c", 0.25, 0.25, 0.8469], ["N", "2c", 0.25, 0.25, 0.634]], "relaxed_in": "r²SCAN", "starting_structure": "a calculated one from the Alexandria database", "slab": {"atoms": 24, "thickness_A": 10.8, "surface_cell": {"a": 4.02, "b": 9.14, "gamma": 90.0}}}, "values": {"surface_energy_J_per_m2": 1.76, "work_function_eV": 2.47, "tensile_surface_stress_averaged_over_directions_N_per_m": -0.1, "outer_atoms_move_out_from_slab_middle_A": {"La": -0.34}}, "ground_state": {"method": "r²SCAN", "program": "dft", "energy_above_hull_meV_per_atom": 0, "magnetic_order": "none"}, "run_times": {"this_property": ["The learned potential PET-OMat, first guess at the structure, which DFT may not use (8 atoms): 11 s on 4 vCPUs (AMD EPYC).", "The learned potential PET-OMat, screening and relaxations of candidate slabs, 3 runs (at most 112 atoms): from 31 s (1 face) to 4.2 min (13 faces) on 16 vCPUs (AMD EPYC), summing to 5.7 min.", "r²SCAN relaxation in a fixed cell, 3 runs (cell with vacuum): from 42 s (16 atoms, 81 k-points, 6 steps) to 63 s (24 atoms, 36 k-points, 6 steps) on 16 vCPUs (Intel Xeon), summing to 2.7 min.", "r²SCAN single point, 3 runs (cell with vacuum): from 26 s (16 atoms, 196 k-points) to 43 s (24 atoms, 84 k-points) on 16 vCPUs (Intel Xeon), summing to 1.7 min.", "r²SCAN single point, 3 runs (8 atoms): from 37 s (1,568 k-points) to 84 s (1,512 k-points) on 4 vCPUs (Intel Xeon), summing to 3.0 min.", "Together these used 2.9 vCPU-hours.", "These runs were for 3 cuts of its faces together."]}}